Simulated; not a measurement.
{"material": "amorphous Ti₆₇Si₂₁Hf₁₂ oxide", "nominal_atomic_percent": {"Hf": 4.0, "O": 66.67, "Si": 7.0, "Ti": 22.33}, "how_its_cells_were_made": "The learned potential PET-MAD-S 1.6 cooled 6 melts of about 100 atoms (starting temperature 2800 to 3300 K) at 62 to 72 K/ps, with its pressure corrected to DFT's, to 45% of their starting temperature, and then to 300 K in a few ps. VASP, in r²SCAN+rVV10 without spin, then relaxed each glass's atoms and volume at 0 K. Springs kept the hot anions from pairing. So fast a quench leaves more disorder than a real glass has, and the composition may really crystallise or unmix.", "cells": 6, "density": {"method": "The volume that VASP's r²SCAN+rVV10 gave after the learned potential's quench.", "known_error": "It was 4% from the measured density (root mean square) in 45 oxide glasses and dense films.", "g_per_cm3": 4.2}, "thermal_conductivity": {"method": "Calculated by the harmonic theory of Allen and Feldman, in r²SCAN+rVV10 without spin, by our plane-wave PAW DFT code. That relaxed each cell's atoms again at its volume, to 0.003 eV/Å, and found its force constants by perturbation theory, at 500 eV and Γ. They were interpolated to 4×4×4 wavevectors, with the long-ranged forces of the Born charges. A mode's diffusivity sums its couplings to the others by the heat flux, and we gave that sum's delta function a Gaussian's standard deviation of 1.2 to 1.3 meV, which is four spacings of the lower half of the modes. The modes have Bose–Einstein statistics, and the structure is frozen at every temperature. Anharmonicity, the long free paths of sound waves, any electrons' heat and a film's interfaces are left out.", "known_error": "It usually reads low, and it failed its check on films. For about 55 bulk oxide glasses at room temperature, it gave a median 0.8 of the measured value, and 0.65 to 1.1 for eight in ten. About a quarter of those were measured as diffusivities, which we multiplied by our own heat capacities. For 19 oxide and nitride films the median was 0.8 too, but that range was 0.5 to 1.6, and it predicted the changes between one laboratory's films no better than assuming none. In–Zn and In–Ga–Zn oxides read 0.45 to 0.75, and no oxide of Hf or Zr could be checked. Other temperatures are nearly unchecked, and the cold values can be much lower still, as Si₃N₄'s was at 100 K.", "numerical_tests": "In tests on three to fourteen oxide cells each, other k-points, a higher cutoff or HSE06 moved the value at 300 K by under 2%. Twice the atoms moved Al₂O₃'s by 2%, and SiO₂'s by −1 ± 8%. VASP's force constants, with our own sum, agreed within 3% in two cells.", "at_300_k_w_per_m_k": 0.971, "its_standard_error_over_the_cells": 0.01, "by_cell_at_300_k_w_per_m_k": {"1": 0.994, "2": 1.01, "3": 0.969, "4": 0.908, "5": 0.957, "6": 0.989}, "thermal_diffusivity_at_300_k_mm2_per_s": 0.404, "by_temperature_w_per_m_k": {"100 K": 0.436, "150 K": 0.635, "200 K": 0.782, "250 K": 0.891, "300 K": 0.971, "400 K": 1.08, "500 K": 1.14, "600 K": 1.18}}, "minimum_thermal_conductivity": {"method": "Cahill and Pohl's formula, for comparison, with the speeds of sound from Voigt's averages of VASP's r²SCAN+rVV10 elastic constants. For those a learned potential proposed how the ions follow a strain.", "known_error": "For about 75 oxides and nitrides, the value at 300 K was a median 1.0 times the measured one, and 0.7 to 1.6 for eight in ten. Such cells' Young's moduli average about a fifth under the measured ones, so the speeds are probably a tenth low.", "longitudinal_and_transverse_speeds_km_per_s": [5.86, 3.22], "at_300_k_w_per_m_k": 1.1, "at_high_temperature_w_per_m_k": 1.3}, "thermodynamics": {"method": "Our harmonic sums over the same r²SCAN+rVV10 modes of our DFT code, at constant volume.", "known_error": "They weren't checked against measurements. They leave out anharmonicity, expansion, the glass transition and the configurational entropy.", "heat_capacity_j_per_g_k": {"100 K": 0.207, "150 K": 0.332, "200 K": 0.433, "250 K": 0.511, "300 K": 0.571, "400 K": 0.653, "500 K": 0.702, "600 K": 0.733}, "vibrational_entropy_at_300_k_j_per_k_and_mole_of_atoms": 16.6, "zero_point_energy_mev_per_atom": 80.6}, "vibrations": {"method": "Our sums over the same harmonic r²SCAN+rVV10 modes and Allen–Feldman diffusivities of our DFT code, with the cells pooled. A participation ratio is 1 where all atoms share a mode's energy equally.", "known_error": "They weren't checked against measurements. In four cells of various glasses, VASP's wavenumbers agreed within about 5 cm⁻¹ (root mean square). So small a cell describes the lowest band poorly, and overstates a localised mode's participation ratio.", "columns": ["per cent of the modes", "their mean diffusivity in mm²/s", "per cent of the conductivity at 300 K", "their mean participation ratio at Γ", "per cent of the infrared intensity at Γ, by the Born charges of every cell"], "by_wavenumber_per_cm": {"0 to 100": [5.5, 0.746, 14.3, 0.26, 0.5], "100 to 200": [15.0, 0.486, 24.7, 0.39, 3.1], "200 to 300": [16.5, 0.414, 21.5, 0.44, 8.3], "300 to 400": [15.1, 0.354, 15.0, 0.45, 17.6], "400 to 500": [12.9, 0.302, 9.5, 0.4, 17.7], "500 to 600": [10.8, 0.288, 6.4, 0.35, 15.1], "600 to 700": [7.8, 0.313, 4.1, 0.31, 12.0], "700 to 800": [5.4, 0.315, 2.3, 0.25, 7.7], "800 to 900": [4.1, 0.278, 1.2, 0.16, 5.7], "900 to 1000": [4.3, 0.214, 0.7, 0.12, 7.4], "1000 to 1100": [1.9, 0.217, 0.3, 0.07, 3.3], "1100 to 1200": [0.8, 0.073, 0.0, 0.03, 1.5], "1200 to 1300": [0.1, 0.015, 0.0, 0.02, 0.2]}}, "dielectric_response": {"method": "Perturbation theory in r²SCAN+rVV10 by our DFT code, on a shifted 2×2×2 mesh, with the ions' part from the harmonic modes at Γ. One soft mode can dominate that part in a cell, so these are medians over every cell.", "known_error": "These weren't themselves checked against measurements. In 356 oxide cells both constants were a median 2% above those of a method in VASP, whose static constant erred by about 25% against measured oxides. That one was 1.6 to 1.8 times too high for five of nine films with much La or Zr, and only 0.4 to 0.6 of the four highest measured constants, those of Nb₂O₅, SrTa₂O₆, LaLuO₃ and a bismuth borate.", "electronic_dielectric_constant": 4.5, "static_dielectric_constant": 18.4, "mean_born_charges_e": {"Hf": 5.3, "O": -2.38, "Si": 3.97, "Ti": 4.9}}, "run_times": ["r²SCAN+rVV10 relaxation, perturbation theory with a field and Allen–Feldman sums in our DFT code, 6 runs (99 to 102 atoms): 480 to 663 s each on 16 vCPUs (AMD EPYC)."]}